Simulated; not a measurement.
{"formula": "KSrAsO4·8H2O", "space_group": "I4_1md", "property": "elastic stiffness", "method": {"name": "r²SCAN, from the stresses under strains of about 1% with the atoms relaxed, at 0 K", "program": "dft", "known_error": "In our tests of r²SCAN on semiconductors and insulators without moments, the bulk modulus was typically 6% from the measured one (167 crystals), and the shear modulus 4%, mostly too high (57)."}, "notes": ["The constants are the independent ones, in Voigt's notation, with x along a and y in the plane of a and b.", "The first three moduli are a polycrystal's, as Hill's means of Reuss's and Voigt's bounds, and they give the sound speeds and the Debye temperature. The hydrostatic bulk modulus is a single crystal's, in the limit of zero pressure. The minimum conductivity is Cahill's estimate of what vibrations alone would carry in the same solid fully disordered, at high temperature, and isn't the crystal's.", "An elastically stable crystal can still have unstable vibrations.", "The remaining notes are on the crystal's structure and ground state.", "The gap in r²SCAN is typically 20 to 30% too narrow, by our tests."], "structure": {"cell": {"a": 7.108, "c": 23.53}, "sites": [["K", "4a", 0, 0, -0.0002], ["Sr", "4a", 0, 0, 0.1596], ["H", "16c", 0.1095, 0.3543, 0.074], ["H", "16c", 0.1099, 0.1412, 0.3465], ["H", "16c", 0.1696, 0.2289, 0.6759], ["H", "16c", 0.1743, 0.2929, 0.7385], ["As", "4a", 0, 0, 0.5828], ["O", "8b", 0, 0.1981, 0.623], ["O", "8b", 0, 0.219, 0.3375], ["O", "8b", 0, 0.2831, 0.0872], ["O", "8b", 0, 0.3013, 0.7929], ["O", "16c", 0.2313, 0.2576, 0.4559]], "relaxed_in": "r²SCAN", "starting_structure": "a calculated one from the Materials Project"}, "values": {"bulk_modulus_GPa": 41.2, "shear_modulus_GPa": 15.0, "young_modulus_GPa": 40.1, "poisson_ratio": 0.34, "elastically_stable": true, "elastic_constants_GPa": {"C11": 75.0, "C12": 32.0, "C13": 28.2, "C33": 51.4, "C44": 11.3, "C66": 17.4}, "density_g_per_cm3": 2.29, "hydrostatic_bulk_modulus_GPa": 40.3, "bulk_modulus_bounds_GPa": [40.3, 42.0], "shear_modulus_bounds_GPa": [14.5, 15.5], "universal_anisotropy_index": 0.41, "bulk_over_shear_modulus": 2.75, "young_moduli_along_x_y_z_GPa": [54.9, 54.9, 36.5], "linear_compressibilities_along_x_y_z_per_TPa": [5.93, 5.93, 12.9], "longitudinal_sound_speed_km_per_s": 5.17, "transverse_sound_speed_km_per_s": 2.56, "mean_sound_speed_km_per_s": 2.87, "debye_temperature_K": 403, "minimum_lattice_thermal_conductivity_W_per_m_K": 1.3}, "ground_state": {"method": "r²SCAN", "program": "dft", "energy_above_hull_meV_per_atom": 0, "magnetic_order": "none"}, "run_times": {"this_property": ["r²SCAN relaxation in a fixed cell for the elastic constants, 5 runs (62 atoms, 32 k-points): from 15 s (1 step) to 65 s (6 steps) on 16 vCPUs (AMD EPYC), summing to 3.9 min."]}}